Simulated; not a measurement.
{"material": "amorphous Al₄₁Si₂₆Ca₂₄B₉ oxide", "family": "silicate glasses and oxynitrides", "design": {"base": "Al", "second": "B", "second_percent": 9, "third": "Si", "third_percent": 26, "fourth": "Ca", "fourth_percent": 24, "nitrogen": 0}, "nominal_atomic_percent": {"Al": 16.33, "B": 3.59, "Ca": 9.56, "O": 60.16, "Si": 10.36}, "method": "One cell of this glass, which learned potentials quenched from the melt and DFT then relaxed. One cell's values scatter about the glass's. Springs kept the hot anions from pairing. So fast a quench leaves more disorder than a real glass has, and the composition may really crystallise or unmix. VASP then calculated the cells in r²SCAN+rVV10 at one k-point, without spin. A cell counts as relaxed if no force is over 0.15 eV/Å. A learned potential proposes how the ions follow a strain or a field, and directions in which it slides are pinned. That can leave one cell's modulus a fifth too high. The moduli are Voigt's averages, an upper bound. Neighbours are counted within 1.32 times the cation's usual distance to its three nearest anions, and their means are over the cations. The mean bond length averages each kind of bond's median. The formation energy is from the elements' crystals and molecules, whose runs had their own cutoff and k-meshes, with no correction. The electrons' responses are plain r²SCAN's. The spectrum is of independent electrons on a finer mesh, with the empty bands raised by HSE06's shift. Tauc's line is fitted where α is 30,000 to 200,000 per cm, and no gap is given where it ends well below the cells' lowest transitions. The index is at 633 nm, from ε∞ in a finite field, with that spectrum's dispersion.", "check_against_measurements": {"summary": "Against measurements on dense films and bulk glasses of oxides and oxynitrides, this method's mean error, and its root-mean-square error in a change, were: density 1% low and 5% (45 cases); Young's modulus 18% low and 21% (29 cases); index 1% high and 3% (34 cases); dielectric constant κ 3% low and 37% (76 cases); Tauc gap 13% low and 23% (31 cases, and 1 with no value). Over amorphous materials of all sorts, they were 1% high and 2% for 50 bond lengths, and 1% high and 13% for 53 coordination numbers. No formation energy or thermal conductivity was compared.", "properties": {"density": {"bar": "met", "least_change_taken_as_resolved": "12%"}, "Young's modulus": {"bar": "missed, with an error in a change of 21% (23% among films), against a bar of 11% and 64% for predicting no change", "least_change_taken_as_resolved": "26%"}, "refractive index": {"bar": "missed, with an error in a change of 4.1% among films, against a bar of 3.5% and 19% for predicting no change", "least_change_taken_as_resolved": "7%"}, "dielectric constant κ": {"bar": "missed, with an error in a change of 37% (45% among films), against a bar of 15% and 90% for predicting no change", "least_change_taken_as_resolved": "57%"}, "Tauc gap": {"bar": "missed, with an error in a change of 23%, against a bar of 9% and 39% for predicting no change", "least_change_taken_as_resolved": "26%"}, "mean bond length": {"bar": "missed, with an error in a change of 2.7% among films, against a bar of 2% and 22% for predicting no change", "least_change_taken_as_resolved": "4%"}, "mean coordination number": {"bar": "missed, with an error in a change of 13% (15% among films), against a bar of 10% and 69% for predicting no change", "least_change_taken_as_resolved": "17%"}}}, "atoms_in_the_cell": {"Al": 17, "B": 3, "Ca": 10, "O": 62, "Si": 11}, "density_g_per_cm3": 2.801, "youngs_modulus_gpa": 101.857, "mean_coordination": 4.707, "mean_bond_length_angstrom": 1.947, "formation_energy_ev_per_atom": -3.157, "bulk_modulus_gpa": 80.147, "shear_modulus_gpa": 39.535, "failures": [], "structure_from_the_learned_potential": {"cubic_cell_side_angstrom": 10.919, "positions_angstrom": {"Al": [[0.023, 6.635, 1.384], [3.72, 1.081, 5.599], [0.655, 6.179, 9.488], [1.18, 9.35, 2.71], [3.268, 0.62, 2.512], [7.623, 6.207, 3.422], [6.528, 0.988, 1.658], [5.844, 2.495, 6.911], [1.352, 10.031, 6.05], [4.464, 9.143, 6.386], [0.39, 9.169, 10.485], [10.239, 3.312, 10.14], [5.351, 2.258, 10.227], [3.291, 2.791, 8.668], [0.001, 5.437, 3.906], [9.447, 6.157, 6.786], [6.558, 6.324, 8.445]], "B": [[9.382, 10.102, 6.555], [1.852, 1.76, 7.149], [9.996, 3.463, 5.34]], "Ca": [[1.627, 6.092, 6.4], [0.613, 1.556, 4.194], [2.04, 3.748, 0.892], [5.135, 2.938, 3.658], [4.851, 5.59, 1.031], [10.685, 0.647, 8.6], [9.793, 8.386, 4.476], [9.063, 3.256, 2.548], [7.65, 1.043, 4.857], [7.71, 9.962, 9.94]], "O": [[1.904, 1.395, 1.711], [6.309, 5.628, 4.353], [9.617, 2.87, 8.575], [7.585, 2.483, 6.827], [0.369, 5.079, 2.107], [3.673, 7.029, 2.694], [0.275, 3.859, 4.762], [0.623, 7.418, 10.785], [3.212, 10.461, 6.189], [7.122, 2.17, 2.83], [1.702, 5.998, 4.103], [5.429, 8.862, 2.417], [6.037, 3.667, 0.298], [5.385, 3.909, 6.013], [10.537, 6.467, 5.379], [7.458, 10.441, 2.065], [9.322, 6.729, 0.836], [7.219, 3.495, 9.008], [6.455, 0.986, 10.79], [5.431, 1.362, 5.585], [2.345, 6.847, 8.764], [8.026, 5.335, 7.723], [3.634, 4.482, 2.728], [10.716, 6.306, 8.018], [5.045, 6.084, 9.439], [6.194, 9.338, 6.362], [5.699, 6.443, 6.891], [0.876, 9.992, 4.31], [8.798, 3.683, 0.237], [7.105, 8.03, 8.595], [7.824, 7.998, 3.239], [10.294, 1.314, 2.307], [9.504, 4.177, 6.417], [4.839, 1.059, 2.088], [2.986, 9.663, 2.602], [1.677, 1.968, 8.476], [1.669, 9.428, 9.285], [5.007, 2.165, 8.424], [3.63, 2.649, 10.422], [1.804, 8.411, 6.778], [3.128, 4.519, 8.287], [0.702, 10.178, 1.118], [0.097, 1.808, 10.754], [7.399, 5.792, 10.23], [2.973, 5.52, 10.827], [3.863, 5.744, 5.14], [0.285, 7.892, 2.593], [6.978, 5.921, 1.786], [8.433, 7.662, 6.342], [9.885, 10.002, 10.033], [3.048, 1.418, 4.05], [9.007, 10.314, 5.286], [8.375, 10.032, 7.569], [1.039, 0.979, 6.393], [9.416, 2.392, 4.779], [0.455, 4.608, 10.212], [9.102, 5.351, 3.556], [4.155, 8.507, 4.775], [3.02, 2.316, 6.673], [10.657, 9.887, 6.936], [7.197, 8.243, 0.633], [4.042, 8.709, 8.048]], "Si": [[7.398, 4.105, 10.468], [3.187, 5.742, 3.65], [4.085, 8.527, 3.215], [5.398, 5.478, 5.675], [7.019, 8.92, 2.175], [2.48, 8.48, 8.262], [3.494, 5.696, 9.324], [7.796, 6.706, 0.625], [8.399, 3.626, 7.696], [7.441, 8.689, 7.132], [0.418, 0.941, 1.175]]}}, "structure_relaxed_by_dft": {"cubic_cell_side_angstrom": 10.914, "positions_angstrom": {"Al": [[0.032, 6.625, 1.379], [3.714, 1.08, 5.598], [0.649, 6.177, 9.486], [1.181, 9.341, 2.703], [3.269, 0.622, 2.509], [7.626, 6.201, 3.431], [6.534, 0.994, 1.666], [5.843, 2.49, 6.914], [1.358, 10.015, 6.039], [4.462, 9.138, 6.384], [0.389, 9.164, 10.481], [10.236, 3.308, 10.134], [5.33, 2.242, 10.232], [3.285, 2.785, 8.659], [0.008, 5.438, 3.903], [9.441, 6.161, 6.786], [6.556, 6.326, 8.448]], "B": [[9.383, 10.1, 6.544], [1.836, 1.758, 7.152], [9.999, 3.469, 5.346]], "Ca": [[1.621, 6.063, 6.397], [0.61, 1.557, 4.192], [2.04, 3.745, 0.895], [5.127, 2.938, 3.654], [4.851, 5.596, 1.027], [10.665, 0.641, 8.592], [9.798, 8.39, 4.48], [9.052, 3.261, 2.538], [7.651, 1.055, 4.856], [7.703, 9.974, 9.939]], "O": [[1.899, 1.39, 1.713], [6.317, 5.621, 4.365], [9.613, 2.87, 8.567], [7.584, 2.479, 6.817], [0.379, 5.072, 2.112], [3.68, 7.031, 2.686], [0.293, 3.866, 4.78], [0.63, 7.417, 10.78], [3.207, 10.453, 6.188], [7.117, 2.186, 2.832], [1.701, 6.015, 4.101], [5.437, 8.867, 2.409], [6.02, 3.663, 0.289], [5.381, 3.912, 6.038], [10.531, 6.464, 5.38], [7.466, 10.446, 2.08], [9.333, 6.691, 0.807], [7.215, 3.498, 8.993], [6.46, 0.991, 10.798], [5.425, 1.365, 5.582], [2.339, 6.843, 8.762], [8.019, 5.342, 7.718], [3.632, 4.482, 2.722], [10.707, 6.31, 8.018], [5.042, 6.077, 9.43], [6.191, 9.343, 6.372], [5.697, 6.457, 6.893], [0.88, 9.989, 4.298], [8.789, 3.673, 0.228], [7.11, 8.031, 8.602], [7.83, 7.991, 3.244], [10.284, 1.314, 2.309], [9.499, 4.182, 6.42], [4.844, 1.062, 2.096], [2.986, 9.663, 2.603], [1.657, 1.973, 8.481], [1.655, 9.424, 9.267], [5.004, 2.157, 8.428], [3.613, 2.64, 10.417], [1.811, 8.393, 6.758], [3.111, 4.514, 8.284], [0.703, 10.169, 1.114], [0.088, 1.801, 10.747], [7.385, 5.788, 10.225], [2.969, 5.521, 10.827], [3.865, 5.74, 5.135], [0.276, 7.885, 2.589], [6.984, 5.917, 1.791], [8.434, 7.665, 6.343], [9.879, 10.002, 10.033], [3.041, 1.414, 4.05], [9.004, 10.32, 5.276], [8.378, 10.036, 7.566], [1.029, 0.972, 6.392], [9.422, 2.398, 4.774], [0.454, 4.607, 10.21], [9.107, 5.347, 3.556], [4.175, 8.509, 4.77], [3.016, 2.306, 6.683], [10.659, 9.863, 6.919], [7.221, 8.245, 0.64], [4.038, 8.706, 8.045]], "Si": [[7.385, 4.101, 10.46], [3.185, 5.746, 3.643], [4.092, 8.531, 3.207], [5.396, 5.478, 5.685], [7.031, 8.92, 2.178], [2.474, 8.468, 8.252], [3.488, 5.692, 9.32], [7.802, 6.698, 0.623], [8.393, 3.629, 7.69], [7.439, 8.689, 7.137], [0.412, 0.934, 1.173]]}}, "run_times": ["melt and quench on the learned potential PET-MAD-S 1.6 (with VASP's single points, to correct its pressure), 6 runs (98 to 103 atoms): 5,513 to 8,868 s each on 4 vCPUs (AMD EPYC).", "r²SCAN+rVV10 relaxation in VASP, 6 runs (98 to 103 atoms): 244 to 681 s each on 16 vCPUs (AMD EPYC, Intel Xeon).", "r²SCAN response to a field in VASP, 4 runs (98 to 103 atoms): 1,260 to 1,904 s each on 16 vCPUs (AMD EPYC).", "r²SCAN+rVV10 force constants in VASP, 4 runs (98 to 103 atoms): 522 to 1,172 s each on 16 vCPUs (AMD EPYC, Intel Xeon).", "r²SCAN+rVV10 elastic constants in VASP, 6 runs (98 to 103 atoms): 703 to 1,214 s each on 16 vCPUs (AMD EPYC, Intel Xeon).", "HSE06 levels in VASP, 4 runs (98 to 103 atoms): 114 to 200 s each on 16 vCPUs (AMD EPYC).", "r²SCAN optical spectrum in VASP, 4 runs (98 to 103 atoms): 439 to 670 s each on 16 vCPUs (AMD EPYC)."]}